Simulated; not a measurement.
{"formula": "Cu3PO4", "space_group": "P-43m", "property": "relaxed structure and formation energy", "method": {"name": "r²SCAN", "program": "dft", "known_error": "On oxides and halides in our tests, it missed measured formation enthalpies by 0.07 eV per atom and volumes by 1% on average. Its competing phases and elements may have used any of our builds. Put on one zero, their energies agreed within 0.13 meV per atom in nine of ten, but about one magnetic run in fifty ended in another state."}, "notes": ["A learned potential took the relaxation's first steps, and DFT finished it. No distortion of lower symmetry was looked for, except any that an order of spins or orbitals brings, so the crystal may be unstable against one.", "The hull is built from a list of measured and predicted phases of these elements, in the same method. Most of those were relaxed by a learned potential and then loosely by DFT, which in a few left the potential's cell as it was.", "In our tests the cohesive energies of 22 transition metals missed by 0.4 eV per atom on average, and a compound carries its elements' errors in proportion.", "The states at the Fermi level are averaged over about 0.1 eV.", "The formation energy is relative to fcc Cu, black P (measured enthalpies usually start from red P or else from white P, which lies higher) and O₂ molecules.", "r²SCAN binds monovalent Cu in oxides too weakly against divalent Cu and the metal, by about 0.1 eV for each Cu atom in our test against measurement. So it makes Cu₂O unstable against CuO and Cu, though the real one is stable.", "r²SCAN puts Cu's and Ag's filled d levels too high, so such a compound's gap is typically 0.8 to 1.5 eV too narrow, and can close."], "structure": {"cell": {"a": 4.471}, "sites": [["Cu", "3c", 0, 0.5, 0.5], ["P", "1a", 0, 0, 0], ["O", "4e", 0.1997, 0.1997, 0.1997]], "relaxed_in": "r²SCAN", "before_relaxation": {"source": "a calculated one from the Open Quantum Materials Database", "space_group": "P-43m", "cell": {"a": 4.444}, "sites": [["Cu", "3c", 0, 0.5, 0.5], ["P", "1a", 0, 0, 0], ["O", "4e", 0.2018, 0.2018, 0.2018]]}}, "values": {"formation_energy_eV_per_atom": -1.183, "energy_above_hull_meV_per_atom": 172, "cohesive_energy_eV_per_atom": 4.49, "band_gap_eV": 0.0, "states_at_fermi_level_per_eV_per_atom": 0.11, "unenhanced_sommerfeld_coefficient_mJ_per_K2_per_mol_of_atoms": 0.25, "density_g_per_cm3": 5.31, "volume_Å3_per_atom": 11.17, "magnetic_order": "none", "dimensions_of_bonding": 3, "is_polar": false, "nearest_neighbours_Å": {"P–O": 1.55, "Cu–O": 2.1}, "neighbours": {"Cu": "4 O at 2.10 Å [CuO₄, with angles of 100 and 130°]", "P": "4 O at 1.55 Å", "O": "1 P at 1.55 Å and 3 Cu at 2.10 Å"}, "shortest_distances_of_other_pairs_Å": {"Cu–Cu": 3.16}, "lowest_mixture_of_other_formulas": [{"formula": "Cu3(PO4)2", "space_group": "P-1", "share_of_atoms": 0.812, "formation_energy_eV_per_atom": -1.667, "structure_is_from": "the Materials Project"}, {"formula": "Cu", "share_of_atoms": 0.188}], "energy_above_that_mixture_meV_per_atom": 172}, "notes_on_the_results": {"notes": ["Through its 4 O, Cu shares corners with 8 Cu (Cu–O–Cu 98°) and 4 P. Through its 4 O, P shares corners with 12 Cu.", "Another structure of this formula, one built by analogy with a form of Ag₃PO₄, in space group P-43n, lies 13 meV per atom above the crystal.", "No lower state came from starting with parallel or opposed spins.", "It has no gap, as the valence and conduction bands overlap, by at least 0.37 eV."]}, "run_times": {"relaxation_and_ground_state": ["The learned potential PET-MAD, first guess at the structure, which DFT may not use (8 atoms): 14 s on 4 vCPUs (Intel Xeon).", "r²SCAN single point, 9 runs: from 6 s (8 atoms, 256 k-points, light settings) to 19 s (16 atoms, 128 k-points, spin-polarised, light settings) on 4 vCPUs (AMD EPYC), summing to 1.7 min.", "r²SCAN relaxation (8 atoms, 500 k-points, 5 steps): 12 s on 4 vCPUs (AMD EPYC).", "r²SCAN single point with band energies, 3 runs (8 atoms, 500 k-points): from 7 s (bands at 6 k-points) to 34 s (bands at 288 k-points) on 4 vCPUs, summing to 68 s.", "Together these used 13 vCPU-minutes."]}}